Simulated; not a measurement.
{"formula": "Sr2Ta2O7", "space_group": "Cmcm", "property": "band gap", "method": {"name": "HSE06, without phonons or spin–orbit coupling, but for the values that name the coupling", "program": "dft", "known_error": "In our tests on 35 oxides of early transition metals to which it gave over 4 eV, HSE06's gap was always wider than the measured one, mostly an edge of absorption, by 1.0 eV on average."}, "notes": ["The change that spin–orbit coupling makes to the gap is from HSE06 made self-consistent with it."], "values": {"band_gap_eV": 4.46, "gap_type": "direct", "valence_top_at": "Γ", "conduction_bottom_at": "Γ", "least_direct_gap_eV": 4.46, "band_gap_with_spin_orbit_eV": 4.43, "least_direct_gap_with_spin_orbit_eV": 4.43}, "measured": ["Measured: band gap 4.5 eV.", "Measured: band gap 4.6 eV (powder).", "Measured: band gap 4.6 eV.", "Measured: band gap 4.55 eV (powder)."], "structure": {"cell": {"a": 3.958, "b": 27.316, "c": 5.702}, "sites": [["Sr", "4c", 0, 0.2865, 0.25], ["Sr", "4c", 0, 0.5533, 0.25], ["Ta", "4c", 0, 0.1597, 0.25], ["Ta", "4c", 0, 0.945, 0.25], ["O", "4a", 0, 0, 0], ["O", "4c", 0, 0.453, 0.25], ["O", "4c", 0, 0.6493, 0.25], ["O", "8f", 0, 0.0992, 0.008], ["O", "8f", 0, 0.2063, 0.0119]], "relaxed_in": "r²SCAN", "starting_structure": "a calculated one from the Materials Project"}, "ground_state": {"method": "r²SCAN", "program": "dft", "energy_above_hull_meV_per_atom": 0, "band_gap_eV": 3.48, "band_gap_with_spin_orbit_eV": 3.43, "magnetic_order": "none"}, "run_times": {"this_property": ["HSE06 single point with band energies (22 atoms, 36 k-points, bands at 4 k-points): 2.1 min on 16 vCPUs (AMD EPYC).", "HSE06 single point (22 atoms, 15 k-points): 29 s on 16 vCPUs (AMD EPYC).", "HSE06+SOC single point (22 atoms, 15 k-points): 4.9 min on 16 vCPUs (AMD EPYC).", "Together these used 2.0 vCPU-hours."]}}